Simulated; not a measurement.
{"series": "Loss of OH from P(OH)ₙ as a radical, in the gas", "what_changes": "the number of ligands, n", "about": "These values are gathered from the members' own records, and the series may have further members that aren't given here. A pair of members is compared in the methods that have both. The methods disagree on it if two put it in opposite orders, each by more than any stated margin, and it's otherwise too close to tell if one is within that margin. Signs are counted likewise. A percentage is null where the mean size is within the margin. Agreement between methods doesn't show that they're right.", "quantities": [{"quantity": "the reaction's enthalpy at 298 K, in kJ/mol", "methods_and_checks": ["Single points, in Gaussian bases, on PBE0-D3(BJ) structures, with shared vibrational and spin–orbit terms. CCSD(T) is in a triple-zeta basis, with MP2's correction to quadruple zeta. A member may never have been made. The check that follows covers only the members that are marked as within it. On 36 measured main-group bond enthalpies (nearly all to H, halogens or alkyls, and none of them to Ga or In), ωB97M-V is off by a mean of 10 kJ/mol (3.1%), and passes the marks that were set beforehand."], "members": [{"member": "P(OH)3", "ωB97M-V": 443.2, "PBE0-D3(BJ)": 424.5, "r²SCAN-D4": 423.0, "ωB97M(2)": 444.5, "CCSD(T)": 440.1}, {"member": "P(OH)2", "ωB97M-V": 404.5, "PBE0-D3(BJ)": 390.6, "r²SCAN-D4": 388.9, "ωB97M(2)": 398.9, "CCSD(T)": 391.5}, {"member": "P(OH)", "ωB97M-V": 373.8, "PBE0-D3(BJ)": 368.3, "r²SCAN-D4": 368.8, "ωB97M(2)": 361.4, "CCSD(T)": 351.0}], "agreement": {"margin": 4.0, "all methods": {"on_each_member's_sign": {"agree": 3, "disagree": 0}, "on_each_pair's_order": {"agree": 3, "disagree": 0}}, "PBE0-D3(BJ) against ωB97M-V": {"on_each_member's_sign": {"agree": 3, "disagree": 0}, "on_each_pair's_order": {"agree": 3, "disagree": 0}, "mean_difference": -12.7, "mean_absolute_difference_as_percent_of_the_mean_size": 3.1, "mean_absolute_difference_in_changes_between_members_as_percent_of_their_mean_size": 19.0}, "r²SCAN-D4 against ωB97M-V": {"on_each_member's_sign": {"agree": 3, "disagree": 0}, "on_each_pair's_order": {"agree": 3, "disagree": 0}, "mean_difference": -13.6, "mean_absolute_difference_as_percent_of_the_mean_size": 3.3, "mean_absolute_difference_in_changes_between_members_as_percent_of_their_mean_size": 21.9}, "ωB97M(2) against ωB97M-V": {"on_each_member's_sign": {"agree": 3, "disagree": 0}, "on_each_pair's_order": {"agree": 3, "disagree": 0}, "mean_difference": -5.57, "mean_absolute_difference_as_percent_of_the_mean_size": 1.6, "mean_absolute_difference_in_changes_between_members_as_percent_of_their_mean_size": 19.7}, "CCSD(T) against ωB97M-V": {"on_each_member's_sign": {"agree": 3, "disagree": 0}, "on_each_pair's_order": {"agree": 3, "disagree": 0}, "mean_difference": -13.0, "mean_absolute_difference_as_percent_of_the_mean_size": 3.2, "mean_absolute_difference_in_changes_between_members_as_percent_of_their_mean_size": 28.4}}}, {"quantity": "the length of the bond that breaks, in Å", "methods_and_checks": ["Relaxed in PBE0-D3(BJ), in the DFT code. On 33 measured gas-phase bond lengths, PBE0-D3(BJ) is off by a mean of 0.009 Å (0.5%), and passes the marks that were set beforehand."], "members": [{"member": "P(OH)3", "PBE0-D3(BJ)": 1.645}, {"member": "P(OH)2", "PBE0-D3(BJ)": 1.652}, {"member": "P(OH)", "PBE0-D3(BJ)": 1.636}]}]}